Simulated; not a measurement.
{"formula": "CuCoF5", "space_group": "Immm", "property": "altermagnetism and spin splitting", "method": {"name": "r²SCAN+U (U = 3 eV on Cu and 2.3 eV on Co)", "program": "dft", "known_error": "Its classing of a given order agreed with a second analysis for all 137 antiferromagnets in our tests, so it is as sure as the calculated order and structure."}, "notes": ["In the calculated order, spins are opposed in all of the Co–Co pairs at 3.57 Å and in all of the Cu–Cu pairs at 3.57 Å. The real crystal's pattern can be another.", "The remaining notes are on the crystal's structure and ground state.", "In our tests on five chlorides and bromides, the gap in r²SCAN with a U was up to 1.5 eV too narrow. We have tested no fluoride, whose gap may be several eV too narrow.", "r²SCAN+U can choose the wrong magnetic order, or give one to a crystal that really has none.", "Where Cu is beyond divalent, the gap and the moments can be false: r²SCAN with a U gave both to LaCuO₃, whose films are paramagnetic metals (Wang et al., arXiv:2504.07369, 2025)."], "caution": "The crystal's structure or ground state is in some doubt; see the notes after the results.", "values": {"is_altermagnet": false, "largest_spin_moment_within_a_sphere_μB": 2.98}, "structure": {"cell": {"a": 3.575, "b": 6.312, "c": 8.055}, "sites": [["Cu", "2a", 0, 0, 0], ["Co", "2c", 0.5, 0.5, 0], ["F", "2b", 0, 0.5, 0.5], ["F", "4g", 0, 0.3113, 0], ["F", "4i", 0, 0, 0.2815]], "relaxed_in": "r²SCAN+U (U = 3 eV on Cu and 2.3 eV on Co)", "starting_structure": "a calculated one from the Alexandria database"}, "ground_state": {"method": "r²SCAN+U", "program": "dft", "energy_above_hull_meV_per_atom": 96, "magnetic_order": "antiferromagnetic"}, "notes_on_the_results": {"notes": ["It isn't an altermagnet, since a translation takes one spin's atoms to the other's, which makes the two spins' bands the same at every k-point. None of the orders that were searched is one.", "The remaining notes are on the crystal's structure and ground state.", "Another structure of this formula, one built by analogy with a form of AgCoF₅, in space group C2/c, lies 72 meV per atom below the crystal."]}}